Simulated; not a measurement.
{"property": "XPS core-level shifts at a defect", "host": "β-Ga₂O₃", "formula": "Ga2O3", "space_group": "C2/m", "defect": "S on a site of O next to an interstitial Ga", "symbol": "S_O–Ga_i(+3)", "charge": 3, "series": ["Core-level shifts of S in β-Ga₂O₃", "Core-level shifts of the host's atoms around a guest on a site of O next to an interstitial Ga in β-Ga₂O₃"], "method": "Every value is calculated by DFT, and not measured, in the plane-wave PAW program VASP 6.6.1. The cell has 170 sites, on a lattice from r²SCAN in our DFT code, with one mean-value k-point, a cutoff of 410 eV, a finer grid for the density than usual and the PAW files Ga_d_GW, O and S_GW. The start is the lowest state of this charge in an earlier search of many sites, shapes and spins, in r²SCAN and HSE06. Its relaxation is in the meta-GGA r²SCAN, as a closed shell. That state's bonds, charges and core levels are used to choose at most three atoms, within 5.5 Å of the defect. On that structure, r²SCAN, the screened hybrid HSE06 and the GGA PBEsol give each one's binding energy as the difference of two total energies (ΔSCF), without and with a whole core hole. Its electron leaves the cell, the valence electrons relax, and the atoms and the other core electrons are held. The hole has no spin, and there is no spin–orbit coupling. Such an energy holds a constant of the PAW file, so only its shift is given, from a reference in the same supercell. Our own code aligns each cell with the perfect one by its far atoms' core levels, and takes out the potential of a charged defect's images, as Kumagai and Oba's point charges (Phys. Rev. B 89, 195205) in the crystal's calculated static permittivity. Bader charges are from critic2, with the smooth valence density summed in the whole density's basins, so they can differ from all-electron ones. The warm-ups start from neutral atoms' density, which in a charged cell draws a harmless warning from VASP's mixer (BRMIX).", "definitions": "A positive shift is to a higher binding energy. It's that between two peaks of one sample, with one Fermi level, in the limit of few defects. A defect that moves the Fermi level also moves all the peaks together, which isn't counted. A charged defect's own potential is counted, with no screening by free carriers or by a nearby defect of the other sign. The initial-state part is from the Kohn–Sham core level in the ground state, and the screening part is the rest, which is negative where the electrons screen the hole better than at the reference. The final state is the one that an SCF with a closed shell reached, and there are no satellites, widths or intensities. Few atoms lie beside a dilute defect, so a shift doesn't show that its peak could be seen. A small v is a vacancy.", "lab_check": "This method missed its lab check, whose mark was a mean miss of 25%. On 36 shifts of a host's atom with one or two known bonds changed, r²SCAN's mean miss was 0.63 eV, or 56% of the measured shifts' mean size (59% in HSE06 and 52% in PBEsol). Of the 34 that were measured at 0.3 eV or more, it gave 33 the right sign and 1 almost no shift, but it gave the smaller shift of Si–H in silicon the wrong sign. All are lines of O, C, Si, Ge or As, so no metal's line was checked, and none was measured at a lone defect in a bulk crystal. They are of the same bond at a surface, at an interface or in a film, where its strain, screening and charge differ. Our shift was too large in 13 of the 14 where our defect was charged (mostly O–H), and too small in 15 of the 22 where it was neutral. On 6 shifts between two forms of a guest, mostly in heavily doped or implanted samples, r²SCAN's mean miss was 2.55 eV (89%), with every sign right. Most of that miss is from two shifts in SiO₂ between forms of opposite charge, which it made about 2.5 times too large.", "known_error": "In our tests in r²SCAN, a cell about twice as large moved 35 shifts at 16 charged defects by a mean 0.02 eV (1.5% of their mean size) and at most 0.08, and 12 shifts at 6 neutral ones by a mean 0.04 eV (6%) and at most 0.15, at a deep defect in silicon. A cutoff of 600 eV with harder PAW files for the light elements moved 20 shifts by a mean 0.01 eV (0.7%). Like atoms' core levels in the perfect cells differ by up to 0.04 eV, and mostly by under 0.01, so a shift of under 0.1 eV means little. Searching 61 defects again, with three times the random moves, found a lower state at 7 of their 183 stable charges (4%).", "notes": ["A list of an atom's neighbours stops at twelve or fourteen, and may skip mere contacts, so more atoms can lie within its range of lengths.", "In our tests on a few gas molecules, the frozen core of this PAW file for S made S 2p shifts about 6% larger than all-electron ΔSCF's in PySCF."], "lines": [{"line": "S 2p", "atom": "S3", "which": "the defect's own S", "neighbours_in_r²SCAN": "4 Ga at 2.22 to 2.59 Å and 4 O at 2.85 to 2.87 Å", "Bader_charge_in_r²SCAN_e": -0.97, "against": "the line of S_O(0) in the same crystal", "shift_eV": {"r²SCAN": 1.01, "HSE06": 1.02, "PBEsol": 0.99}, "agreement_between_methods": "The three methods agree on the sign. They span 0.03 eV, or 3% of their mean size.", "parts_in_r²SCAN_eV": {"initial_state": 1.08, "screening": -0.07}, "alignment_and_images_included_in_r²SCAN_eV": 0.85, "reference_sites_in_r²SCAN": [{"neighbours": "3 Ga at 2.18 to 2.28 Å", "Bader_charge_e": -0.97}]}, {"line": "Ga 2p", "atom": "Ga1", "which": "part of the defect itself, on no site of Ga's own or sharing one", "neighbours_in_r²SCAN": "4 O at 1.75 to 1.90 Å and 1 Ga at 2.60 Å", "Bader_charge_in_r²SCAN_e": 1.85, "against": "the mean line of Ga's sites in the perfect crystal", "shift_eV": {"r²SCAN": 1.72, "HSE06": 1.75, "PBEsol": 1.65}, "agreement_between_methods": "The three methods agree on the sign. They span 0.10 eV, or 6% of their mean size.", "parts_in_r²SCAN_eV": {"initial_state": 1.88, "screening": -0.16}, "alignment_and_images_included_in_r²SCAN_eV": 0.97, "reference_sites_in_r²SCAN": [{"share": 0.5, "neighbours": "4 O at 1.84 to 1.87 Å", "Bader_charge_e": 1.91, "shift_from_the_mean_eV": 0.04}, {"share": 0.5, "neighbours": "6 O at 1.94 to 2.08 Å", "Bader_charge_e": 2.0, "shift_from_the_mean_eV": -0.04}]}, {"line": "O 1s", "atom": "O8", "which": "of the O at and around the defect, the one with the largest initial-state shift, which is on or near a site of its own, 1.9 Å from the nearest part of the defect", "neighbours_in_r²SCAN": "4 Ga at 1.90 to 2.15 Å", "Bader_charge_in_r²SCAN_e": -1.3, "against": "the line of O on the same kind of site in the perfect crystal", "shift_eV": {"r²SCAN": 1.83, "HSE06": 1.87, "PBEsol": 1.75}, "shift_from_the_mean_line_of_all_its_sites_eV": {"r²SCAN": 1.6, "HSE06": 1.64, "PBEsol": 1.53}, "agreement_between_methods": "The three methods agree on the sign. They span 0.12 eV, or 7% of their mean size.", "parts_in_r²SCAN_eV": {"initial_state": 2.04, "screening": -0.21}, "alignment_and_images_included_in_r²SCAN_eV": 0.93, "reference_sites_in_r²SCAN": [{"share": 0.33, "neighbours": "4 Ga at 1.87 to 2.08 Å", "Bader_charge_e": -1.31, "shift_from_the_mean_eV": 0.1}, {"share": 0.33, "neighbours": "3 Ga at 1.84 to 1.94 Å", "Bader_charge_e": -1.3, "shift_from_the_mean_eV": 0.12}, {"is_this_atom's": true, "share": 0.33, "neighbours": "3 Ga at 1.84 to 1.94 Å", "Bader_charge_e": -1.3, "shift_from_the_mean_eV": -0.22}]}], "structure_in_r²SCAN": {"shape": "One Ga lies between the sites, with 4 O at 1.75 to 1.90 Å and 1 Ga at 2.60 Å. One Ga lies between the sites, with 6 O at 1.84 to 2.27 Å and 1 Ga at 2.56 Å. One S lies 0.44 Å from a 3-fold site of O, with 4 Ga at 2.22 to 2.59 Å and 4 O at 2.85 to 2.87 Å. A 4-fold site of Ga is empty, 1.62 Å from the Ga, 1.42 Å from the Ga and 5.72 Å from the S. The empty site of Ga is of kind 1 of 2, which has 4 O at 1.84 to 1.87 Å in the perfect crystal. The site of O that holds S is of kind 3 of 3, which has 3 Ga at 1.84 to 1.94 Å in the perfect crystal.", "largest_force_eV_per_Å": 0.02, "triplet_above_the_closed_shell_at_this_structure_and_k_point_eV": 3.39, "nearest_and_most_shifted_atoms": {"columns": "atom, x, y and z (Å from the defect's middle), Bader charge (e), and initial-state shift (eV; Ga 2p, O 1s and S 2p) from its own site in the perfect crystal, or for one of the defect's own atoms from its reference", "rows": ["Ga1 2.288 -0.361 1.703 +1.85 +1.88", "Ga2 0.038 -0.391 -0.057 +1.95 +1.27", "S3 -3.089 1.107 -2.809 -0.97 +1.08", "O4 1.942 -0.361 -0.127 -1.32 +1.70", "O5 1.149 -0.361 3.033 -1.26 +1.20", "O6 -0.318 -1.890 0.951 -1.29 +0.68", "O7 -0.327 1.131 0.929 -1.29 +0.72", "O8 3.619 0.997 1.713 -1.30 +2.04", "O9 3.616 -1.725 1.726 -1.30 +2.03", "O10 -1.830 -0.424 -0.730 -1.32 +1.00", "O11 0.257 -1.717 -1.797 -1.31 +1.32", "Ga12 -4.069 1.164 -4.795 +1.79 +1.04", "O13 0.249 1.054 -1.789 -1.31 +1.31", "Ga14 -4.011 -0.465 -1.428 +1.89 +1.20", "Ga15 -3.865 2.777 -1.415 +1.92 +0.90", "Ga16 -0.953 -0.299 -2.415 +1.88 +1.38", "Ga17 4.467 -0.356 0.277 +1.94 +1.95", "O18 4.180 -1.843 -0.872 -1.29 +1.43", "O19 4.186 1.135 -0.872 -1.29 +1.44"]}, "references": {"S_O(0)": "One S lies 0.43 Å from a 3-fold site of O, with 3 Ga at 2.18 to 2.28 Å. The site of O that holds S is of kind 3 of 3, which has 3 Ga at 1.84 to 1.94 Å in the perfect crystal."}, "primitive_cell_Å": ["0.0000 3.0398 0.0000", "-1.3888 0.0000 5.6410", "6.1283 -1.5199 0.0022"], "supercell_matrix": [[-2, -2, -1], [-4, 1, 0], [1, -1, -2]], "nearest_image_Å": 12.6}, "run_times": ["r²SCAN relaxation in VASP, with core levels and a triplet's single point, 2 runs (170 to 171 atoms): 1,319 to 2,193 s each on 16 vCPUs (AMD EPYC).", "r²SCAN relaxation of the perfect cell in VASP, with core levels (170 atoms): 1,010 s on 16 vCPUs (AMD EPYC).", "r²SCAN single point in VASP, and its Bader charges in critic2, 3 runs (170 to 171 atoms): 572 to 614 s each on 16 vCPUs (AMD EPYC, Intel Xeon).", "r²SCAN single points without a core hole and with each, in VASP, from a semilocal warm-up, 4 runs (170 to 171 atoms): 945 to 2,409 s each on 16 vCPUs (AMD EPYC, Intel Xeon).", "HSE06 single point without a core hole, in VASP, from a semilocal warm-up, 3 runs (170 to 171 atoms): 2,408 to 3,875 s each on 16 vCPUs (AMD EPYC).", "HSE06 single point with a core hole, in VASP, from a semilocal warm-up, 9 runs (170 to 171 atoms): 2,048 to 3,696 s each on 16 vCPUs (AMD EPYC, Intel Xeon).", "PBEsol single points without a core hole and with each, in VASP, from a semilocal warm-up, 4 runs (170 to 171 atoms): 679 to 1,673 s each on 16 vCPUs (AMD EPYC).", "PBEsol single point without a core hole, in VASP, from a semilocal warm-up (170 atoms): 371 s on 16 vCPUs (AMD EPYC)."]}